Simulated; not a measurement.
{"fragment": "SiH3SiH2", "formula": "Si2H5", "covered_by": "Ir*, 30 in the cell, or 19.1 a nm²", "face": "IrSi(011)", "about": "Part of a network of reactions for the thermal atomic layer deposition of IrSi on itself. The slab was cut from the crystal at rev-vdW-DF2's lattice (a = 5.556, b = 3.295, c = 6.265 Å), and is 7.4 Å thick, with its lowest 50% of atoms held and Si outermost. In rev-vdW-DF2 it had the lowest surface energy, by only 1 to 3%, of 38 endings of 9 low-index faces that aren't polar, each in its smallest cell, at chemical potentials midway between those of the film's equilibria with its two neighbouring solids. In rev-vdW-DF2's tests of this slab with Cl, CO and an adatom, a finer k-mesh than the energies' moved an energy of adsorption by up to 0.03 eV (1.6%), and more held layers by 0.07 eV (4.1%), where the percentages are of those energies' mean size.", "method": "Plane-wave PAW DFT in our DFT code. rev-vdW-DF2 made the structures and vibrations, from starts that learned potentials proposed, and r²SCAN+rVV10, optB88-vdW and RPBE are single points on those structures. optB88-vdW is close kin to rev-vdW-DF2, so their agreement shows little. RPBE has no dispersion, so it binds large fragments too weakly, to the slab and to each other. A star marks what is adsorbed. Energies are electronic, with no zero-point energy unless they say so. PET-MAD ran with D3 dispersion. The slab is Ir48Si48, with its lowest 48 atoms held, in a cell of 1.57 nm² by 27.5 Å, with a dipole correction. Its k-mesh is 2×2 shifted for structures and 2×2 shifted for energies, which are extrapolated from a Gaussian smearing of 0.2 eV. Each energy had a search for lower electronic states. rev-vdW-DF2's also tested for a magnet, and the other methods have spin only where it found one. In a bond or a structure the slab's atoms are marked (s) and the layer's (l), and z is from the slab's highest atom under the layer alone. Atoms count as bonded within 1.22 times the sum of their covalent radii plus 0.1 Å, and hollows of different stacking aren't told apart. The layer serves as the surface. Its atoms stay near their places in the lowest arrangement found in which all touch the slab, and none of the slab's moves by over about 1.8 Å. Each energy is taken against that layer alone. Whatever the equation names is added to the whole layer. Whether such a layer would form, or last at a process's temperature, isn't tested here.", "the_layer_alone_in_rev-vdW-DF2": {"copies_by_their_bonds": {"Ir to 1 Si": 10, "Ir to 1 Ir and 2 Si": 6, "no bond to the slab": 4, "Ir to 1 Ir": 2, "Ir to 1 Ir and 1 Si": 2, "Ir to 2 Ir and 1 Si": 2, "Ir to 4 Ir and 2 Si": 2, "Ir to 4 Ir and 3 Si": 2}, "contacts_of_bonding_length_between_copies": {"Ir–Ir": 92}}, "known_errors": ["Against 9 binding energies of H, O and small molecules on Ru, Rh and Ir, derived from measurements, the mean absolute error was 0.33 eV (29% of the mean size) in rev-vdW-DF2, 0.49 (43%) in r²SCAN+rVV10, 0.33 (29%) in optB88-vdW and 0.29 (25%) in RPBE. In rev-vdW-DF2, all of them were too strong. RPBE's error is mostly that of NH₃ and two alkanes, which it binds too weakly or not at all. In rev-vdW-DF2, 7 differences between them of over 0.2 eV (0.61 on average) were 25% off, and 100% had the right sign. So rev-vdW-DF2 missed our pass mark (0.2 eV and 25%, with differences under 50% off and 85% right in sign). Trends between faces are barely tested. No measured case had a halogen, a precursor or a large ligand, or was on Mo or a compound.", "That check is of clean faces. Among spectators only two values were checked, water's binding among O on Ru and CO's barrier to burning among O on Rh (with 0.44 of a layer, against the measured 0.5), and the mean absolute error was 0.18 eV (20% of the mean size) in rev-vdW-DF2, 0.33 (37%) in r²SCAN+rVV10, 0.18 (21%) in optB88-vdW and 0.27 (30%) in RPBE. These are too few for a pass.", "A lower arrangement may exist. A fragment that is no step's reactant has seldom had such a start.", "Of 161 random states and tops on covered faces, a search twice as long from another seed found one lower by over 0.1 eV for 29 (18%), by 1.12 eV at most, and only a higher one for 25. It found one for 1 of the 2 that had none.", "In 14 random cases with no spin in the narrower cells, VASP's r²SCAN+rVV10 gave the saddles' heights over their two ends within 0.008 eV of this program's on average (1.0% of their mean size), and 0.04 eV at worst."], "search": "The learned potential PET-MAD relaxed 40 starts. Another learned potential relaxed the lowest again, with more starts. DFT relaxed 2 of the proposed structures.", "outcome": "No minimum was found in which it and the layer both stay whole. In rev-vdW-DF2 the lowest of the starts that broke gave 2 SiH* + 3 H*.", "run_times": ["a search for a fragment's layers with the learned potential PET-MAD (132 atoms): 4,849 s on 16 vCPUs (AMD EPYC).", "anneals by molecular dynamics, and relaxations with a learned potential, and not DFT (126 atoms): 136 s on one shared H100.", "relaxations with a learned potential, and not DFT, 2 runs (126 to 133 atoms): 2 to 20 s each on one shared H100.", "rev-vdW-DF2 relaxation of a slab in our DFT code, 6 runs (126 to 133 atoms): 438 to 1,013 s each on 16 vCPUs (AMD EPYC, Intel Xeon).", "rev-vdW-DF2 single point on a slab in our DFT code, with a search for lower electronic states, 3 runs (126 atoms): 56 to 1,202 s each on 16 vCPUs (AMD EPYC, Intel Xeon).", "a search for a fragment's poses with the learned potential PET-MAD (133 atoms): 333 s on 16 vCPUs (AMD EPYC).", "r²SCAN+rVV10 single point on a slab in our DFT code, with a search for lower electronic states (126 atoms): 240 s on 16 vCPUs (AMD EPYC).", "optB88-vdW single point on a slab in our DFT code, with a search for lower electronic states (126 atoms): 52 s on 16 vCPUs (AMD EPYC).", "RPBE single point on a slab in our DFT code, with a search for lower electronic states (126 atoms): 150 s on 16 vCPUs (Intel Xeon)."]}